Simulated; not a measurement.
{"formula": "ScOF", "space_group": "P2_1/c", "property": "band gap", "method": {"name": "HSE06, without phonons or spin–orbit coupling, but for the values that name the coupling", "program": "dft"}, "notes": ["HSE06's band edges were sought on its k-mesh, at points where the ground state's bands lie at or near their edges, and where its own levels pointed to a narrower gap. So a place that symmetry doesn't fix is usually taken from those bands, and is only rough.", "Coordinates of k are in the reciprocal axes of the conventional cell."], "structure": {"cell": {"a": 5.267, "b": 4.924, "c": 5.694, "beta": 91.53}, "sites": [["Sc", "4e", 0.2168, 0.0095, 0.3249], ["O", "4e", 0.0784, 0.2278, 0.5948], ["F", "4e", 0.4266, 0.7225, 0.1176]], "relaxed_in": "r²SCAN", "starting_structure": "a calculated one from the Materials Project"}, "values": {"band_gap_eV": 6.54, "gap_type": "indirect", "valence_top_at": "near k = (0, 0.31, 0)", "conduction_bottom_at": "near k = (0.42, 0.08, −0.17)", "least_direct_gap_eV": 6.58, "least_direct_gap_at": "near k = (0.4, 0.19, −0.07)", "band_gap_with_spin_orbit_eV": 6.54}, "ground_state": {"method": "r²SCAN", "program": "dft", "energy_above_hull_meV_per_atom": 70, "band_gap_eV": 5.2, "magnetic_order": "none"}, "notes_on_the_results": {"notes": ["Spin–orbit coupling doesn't change the gap in r²SCAN on this structure, and so is taken not to change HSE06's.", "The remaining notes are on the crystal's structure and ground state.", "The crystal lies 70 meV per atom above another structure of this formula, one from the Materials Project in space group P2_1/c too but with its atoms arranged differently."], "on_the_method": {"known_error": "In our tests on 19 crystals other than halides to which it gave over 6 eV, HSE06 missed the measured gap, mostly an edge of absorption, by 0.65 eV on average, and was usually too narrow."}}, "run_times": {"this_property": ["HSE06 single point with band energies (12 atoms, 36 k-points, bands at 4 k-points): 12 s on 16 vCPUs (AMD EPYC).", "r²SCAN+SOC single point with band energies (12 atoms, 72 k-points, with a search for the band edges over many further k-points): 10 s on 16 vCPUs (AMD EPYC).", "Together these used 5.9 vCPU-minutes.", "Of these, the runs added for a study of the band edges with spin–orbit coupling (methods run: r²SCAN+SOC) used 2.7 vCPU-minutes.", "A calculation may also rest on runs that weren't added for it."]}}